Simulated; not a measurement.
{"formula": "Li4Sn3S8", "space_group": "R-3m", "property": "band gap", "method": {"name": "HSE06, without phonons or spin–orbit coupling, but for the values that name the coupling", "program": "dft", "known_error": "In our tests on 150 semiconductors to which it gave 1 to 4 eV, HSE06 missed the measured gap by 0.3 eV on average, and was up to about 1 eV too narrow in ionic ones."}, "notes": ["HSE06's band edges were sought on its k-mesh, at points where the ground state's bands lie at or near their edges, and where its own levels pointed to a narrower gap. So a place that symmetry doesn't fix is usually taken from those bands, and is only rough.", "The change that spin–orbit coupling makes to the gap is from HSE06 made self-consistent with it.", "Coordinates of k are in the reciprocal axes of the conventional cell."], "values": {"band_gap_eV": 1.91, "gap_type": "indirect", "valence_top_at": "near k = (0, 0.33, 0.67)", "conduction_bottom_at": "Γ", "least_direct_gap_eV": 1.98, "least_direct_gap_at": "Γ", "band_gap_with_spin_orbit_eV": 1.91, "least_direct_gap_with_spin_orbit_eV": 1.97}, "structure": {"cell": {"a": 7.394, "c": 19.313}, "sites": [["Li", "3a", 0, 0, 0], ["Li", "3b", 0, 0, 0.5], ["Li", "6c", 0, 0, 0.3666], ["Sn", "9d", 0.5, 0, 0.5], ["S", "6c", 0, 0, 0.2422], ["S", "18h", 0.1605, 0.8395, 0.0911]], "relaxed_in": "r²SCAN", "starting_structure": "a calculated one from the Alexandria database"}, "ground_state": {"method": "r²SCAN", "program": "dft", "energy_above_hull_meV_per_atom": 13, "band_gap_eV": 1.29, "band_gap_with_spin_orbit_eV": 1.29, "magnetic_order": "none"}, "run_times": {"this_property": ["HSE06 single point with band energies, 2 runs (15 atoms, bands at 1 k-point): 12 s (16 k-points) and 22 s (4×4×4 k-mesh) on 16 vCPUs (AMD EPYC).", "HSE06+SOC single point with band energies (15 atoms, 16 k-points, bands at 1 k-point): 48 s on 16 vCPUs (AMD EPYC).", "Together these used 22 vCPU-minutes."]}}